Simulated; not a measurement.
{"formula": "Gd2CuZnAs2O2", "space_group": "P-4m2", "property": "magnetic ground state among collinear orders", "method": {"name": "r²SCAN", "program": "dft", "known_error": "On compounds whose moments are Gd's in our tests, it told rightly whether a magnet has a net moment or is an antiferromagnet in 74 of 88, and gave a net moment to 14 of the 68 antiferromagnets. Its competing phases and elements may have used any of our builds. Put on one zero, their energies agreed within 0.13 meV per atom in nine of ten, but about one magnetic run in fifty ended in another state."}, "notes": ["The moments are spins alone, and a site's is that within a sphere whose radius is about 0.4 of its atom's shortest bond.", "r²SCAN can choose the wrong magnetic order in a metal."], "caution": "Some of these results are doubtful; see the notes after them.", "structure": {"cell": {"a": 3.895, "c": 9.033}, "sites": [["Gd", "2g", 0, 0.5, 0.3719], ["Cu", "1a", 0, 0, 0], ["Zn", "1b", 0.5, 0.5, 0], ["As", "2g", 0, 0.5, 0.8262], ["O", "1c", 0.5, 0.5, 0.5], ["O", "1d", 0, 0, 0.5]], "relaxed_in": "r²SCAN", "starting_structure": "a calculated one from the Open Quantum Materials Database"}, "values": {"magnetic_order": "antiferromagnetic", "kind_of_order_is_decided_in_this_method": true, "net_moment_μB_per_formula_unit": 0.0, "site_moments_μB": {"Gd": [6.84, -6.84]}, "list_of_orders": [{"order": "the ground state's order (spins opposed in half of the Gd–Gd pairs at 3.60 Å, all at 3.89 Å and half at 7.26 Å)", "energy_meV_per_magnetic_atom": -5.1}, {"order": "spins opposed in all of the Gd–Gd pairs at 3.60 Å, none at 3.89 Å and all at 7.26 Å", "energy_meV_per_magnetic_atom": -4.7}, {"order": "spins opposed in all of the Gd–Gd pairs at 3.60 Å, none at 3.89 Å and none at 7.26 Å", "energy_meV_per_magnetic_atom": -4.7}, {"order": "spins opposed in half of the Gd–Gd pairs at 3.60 Å, half at 3.89 Å and half at 7.26 Å", "energy_meV_per_magnetic_atom": -3.7}, {"order": "parallel spins", "energy_meV_per_magnetic_atom": 0}]}, "ground_state": {"method": "r²SCAN", "program": "dft", "energy_above_hull_meV_per_atom": 0}, "notes_on_the_results": {"notes": ["By their coarse meshes of k-points, the list's energies can be several meV off.", "Spins are opposed in half of the Gd–Gd pairs at 3.60 Å and in all at 3.89 Å. The spins form alternating (110) layers, 2.8 Å apart.", "This is the lowest state found from seven collinear starts. The list's distances and energies, per Gd, are from rougher runs with fewer k-points, on the structure relaxed from parallel spins. With the full k-points, and relaxed only where that promised a gain, this state lies 5.2 meV per Gd below parallel spins. Relaxing this order promised next to no gain, so its structure is the one to which the parallel start relaxed. The list leaves out further states, from +0.1 up."]}}